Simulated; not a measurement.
{"material": "amorphous Si₇₇Zr₂₃ oxide", "nominal_atomic_percent": {"O": 66.67, "Si": 25.67, "Zr": 7.67}, "how_its_cells_were_made": "The learned potential PET-MAD-S 1.6 cooled 6 melts of about 102 atoms (starting temperature 4000 to 4400 K) at 88 to 98 K/ps, with its pressure corrected to DFT's, to 45% of their starting temperature, and then to 300 K in a few ps. VASP, in r²SCAN+rVV10 without spin, then relaxed each glass's atoms and volume at 0 K. Springs kept the hot anions from pairing. So fast a quench leaves more disorder than a real glass has, and the composition may really crystallise or unmix.", "cells": 6, "density": {"method": "The volume that VASP's r²SCAN+rVV10 gave after the learned potential's quench.", "known_error": "It was 4% from the measured density (root mean square) in 45 oxide glasses and dense films.", "g_per_cm3": 2.89}, "thermal_conductivity": {"method": "Calculated by the harmonic theory of Allen and Feldman, in r²SCAN+rVV10 without spin, by our plane-wave PAW DFT code. That relaxed each cell's atoms again at its volume, to 0.003 eV/Å, and found its force constants by perturbation theory, at 500 eV and Γ. They were interpolated to 4×4×4 wavevectors, with the long-ranged forces of the Born charges. A mode's diffusivity sums its couplings to the others by the heat flux, and we gave that sum's delta function a Gaussian's standard deviation of 1.4 meV, which is four spacings of the lower half of the modes. The modes have Bose–Einstein statistics, and the structure is frozen at every temperature. Anharmonicity, the long free paths of sound waves, any electrons' heat and a film's interfaces are left out.", "known_error": "It usually reads low, and it failed its check on films. For about 55 bulk oxide glasses at room temperature, it gave a median 0.8 of the measured value, and 0.65 to 1.1 for eight in ten. About a quarter of those were measured as diffusivities, which we multiplied by our own heat capacities. For 19 oxide and nitride films the median was 0.8 too, but that range was 0.5 to 1.6, and it predicted the changes between one laboratory's films no better than assuming none. In–Zn and In–Ga–Zn oxides read 0.45 to 0.75, and no oxide of Hf or Zr could be checked. Other temperatures are nearly unchecked, and the cold values can be much lower still, as Si₃N₄'s was at 100 K.", "numerical_tests": "In tests on three to fourteen oxide cells each, other k-points, a higher cutoff or HSE06 moved the value at 300 K by under 2%. Twice the atoms moved Al₂O₃'s by 2%, and SiO₂'s by −1 ± 8%. VASP's force constants, with our own sum, agreed within 3% in two cells.", "cautions": ["Some of these results are doubtful; see the notes after them."], "at_300_k_w_per_m_k": 0.768, "its_standard_error_over_the_cells": 0.01, "by_cell_at_300_k_w_per_m_k": {"1": 0.755, "2": 0.755, "3": 0.778, "4": 0.812, "5": 0.714, "6": 0.797}, "thermal_diffusivity_at_300_k_mm2_per_s": 0.424, "by_temperature_w_per_m_k": {"100 K": 0.408, "150 K": 0.549, "200 K": 0.645, "250 K": 0.715, "300 K": 0.768, "400 K": 0.843, "500 K": 0.891, "600 K": 0.923}, "notes_on_the_results": {"cautions": ["In cells 1 and 3, some interpolated modes away from Γ are imaginary, and are left out."]}}, "minimum_thermal_conductivity": {"method": "Cahill and Pohl's formula, for comparison, with the speeds of sound from Voigt's averages of VASP's r²SCAN+rVV10 elastic constants. For those a learned potential proposed how the ions follow a strain.", "known_error": "For about 75 oxides and nitrides, the value at 300 K was a median 1.0 times the measured one, and 0.7 to 1.6 for eight in ten. Such cells' Young's moduli average about a fifth under the measured ones, so the speeds are probably a tenth low.", "longitudinal_and_transverse_speeds_km_per_s": [5.42, 3.13], "at_300_k_w_per_m_k": 0.97, "at_high_temperature_w_per_m_k": 1.1}, "thermodynamics": {"method": "Our harmonic sums over the same r²SCAN+rVV10 modes of our DFT code, at constant volume.", "known_error": "They weren't checked against measurements. They leave out anharmonicity, expansion, the glass transition and the configurational entropy.", "heat_capacity_j_per_g_k": {"100 K": 0.236, "150 K": 0.364, "200 K": 0.47, "250 K": 0.557, "300 K": 0.629, "400 K": 0.735, "500 K": 0.807, "600 K": 0.855}, "vibrational_entropy_at_300_k_j_per_k_and_mole_of_atoms": 15.5, "zero_point_energy_mev_per_atom": 96.1}, "vibrations": {"method": "Our sums over the same harmonic r²SCAN+rVV10 modes and Allen–Feldman diffusivities of our DFT code, with the cells pooled. A participation ratio is 1 where all atoms share a mode's energy equally.", "known_error": "They weren't checked against measurements. In four cells of various glasses, VASP's wavenumbers agreed within about 5 cm⁻¹ (root mean square). So small a cell describes the lowest band poorly, and overstates a localised mode's participation ratio.", "columns": ["per cent of the modes", "their mean diffusivity in mm²/s", "per cent of the conductivity at 300 K", "their mean participation ratio at Γ", "per cent of the infrared intensity at Γ, by the Born charges of every cell"], "by_wavenumber_per_cm": {"0 to 100": [6.9, 0.82, 21.0, 0.37, 0.2], "100 to 200": [13.1, 0.626, 29.7, 0.44, 0.9], "200 to 300": [12.9, 0.44, 19.0, 0.43, 2.8], "300 to 400": [13.3, 0.305, 12.1, 0.43, 6.1], "400 to 500": [11.4, 0.274, 8.1, 0.42, 10.5], "500 to 600": [7.3, 0.216, 3.5, 0.32, 5.3], "600 to 700": [5.1, 0.183, 1.6, 0.25, 4.4], "700 to 800": [5.5, 0.224, 1.7, 0.24, 5.2], "800 to 900": [4.8, 0.111, 0.6, 0.15, 7.4], "900 to 1000": [6.0, 0.142, 0.7, 0.13, 22.8], "1000 to 1100": [7.4, 0.244, 1.1, 0.21, 24.9], "1100 to 1200": [5.1, 0.268, 0.6, 0.17, 7.2], "1200 to 1300": [1.3, 0.179, 0.1, 0.06, 2.3]}}, "dielectric_response": {"method": "Perturbation theory in r²SCAN+rVV10 by our DFT code, on a shifted 2×2×2 mesh, with the ions' part from the harmonic modes at Γ. One soft mode can dominate that part in a cell, so these are medians over every cell.", "known_error": "These weren't themselves checked against measurements. In 356 oxide cells both constants were a median 2% above those of a method in VASP, whose static constant erred by about 25% against measured oxides. That one was 1.6 to 1.8 times too high for five of nine films with much La or Zr, and only 0.4 to 0.6 of the four highest measured constants, those of Nb₂O₅, SrTa₂O₆, LaLuO₃ and a bismuth borate.", "electronic_dielectric_constant": 2.58, "static_dielectric_constant": 6.15, "mean_born_charges_e": {"O": -1.81, "Si": 3.38, "Zr": 4.36}}, "run_times": ["r²SCAN+rVV10 relaxation, perturbation theory with a field and Allen–Feldman sums in our DFT code, 6 runs (99 to 102 atoms): 304 to 548 s each on 16 vCPUs (AMD EPYC)."]}